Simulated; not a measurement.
{"formula": "SnCl2", "space_group": "Pnma", "property": "an insulator's optical gap, which is its quasiparticle gap less the exciton's binding", "method": {"name": "G₀W₀ with the Bethe–Salpeter equation, starting from the crystal as relaxed in r²SCAN+rVV10", "program": "dft", "as_run": ["Optical gap by G₀W₀ and the Bethe–Salpeter equation, in the DFT code, from r²SCAN's states on its structure from r²SCAN+rVV10. Spin–orbit coupling, phonons and the ions' screening are left out."], "by_quantity": ["optical gap: G₀W₀ and the Bethe–Salpeter equation, for the lowest exciton, which may be dark or indirect; estimated for the indirect exciton, with the direct one at 4.49 eV"], "in_general": "The lowest singlet exciton's binding energy is taken off G₀W₀'s gap from r²SCAN, which copper can make 1 eV too low. Spin–orbit coupling, phonons and the ions' screening are left out. The result missed 45 measured optical gaps above 3 eV by 0.4 eV on average, against HSE06's 0.8. It was 0.3 eV too high in d⁰ and f⁰ oxides under 5 eV, probably partly because our basis is incomplete, and averaged 0.3 too low above 5 eV. The DFT code calculates the quasiparticle levels and solves the equation. Our own scripts extrapolate both in k-points and basis, subtract the binding from the gap, and use the Wannier–Mott formula for an exciton that is too wide.", "caveats": ["No parameter was fitted to measurement, but r²SCAN is G₀W₀'s usual start here because it came nearest to measured gaps in tests, which may have included this crystal."]}, "notes": ["Optical gap by G₀W₀ and the Bethe–Salpeter equation, in the DFT code, from r²SCAN's states on its structure from r²SCAN+rVV10. Spin–orbit coupling, phonons and the ions' screening are left out."], "structure": {"cell": {"a": 7.828, "b": 4.315, "c": 9.305}, "sites": [["Sn", "4c", 0.2306, 0.25, 0.0708], ["Cl", "4c", 0.0226, 0.25, 0.848], ["Cl", "4c", 0.143, 0.25, 0.4222]], "relaxed_in": "r²SCAN+rVV10", "starting_structure": "a measured one from the Crystallography Open Database"}, "values": {"optical_gap_by_G₀W₀_and_the_Bethe–Salpeter_equation_in_eV": "4.27 (estimated for the indirect exciton, with the direct one at 4.49 eV)", "energy_of_the_lowest_direct_exciton_by_G₀W₀_and_the_Bethe–Salpeter_equation_in_eV": 4.49, "excess_of_the_least_direct_gap_over_the_band_gap_by_G₀W₀_before_the_exciton_in_eV": 0.22, "binding_energy_of_the_exciton_that_the_optical_gap_counts_in_eV": 0.52, "band_gap_by_G₀W₀_before_the_exciton_in_eV": 4.79, "is_found_to_have_a_dark_or_weak_lowest_exciton_with_no_bright_line_within_0.4_eV_(counted_as_no_if_its_brightness_isn't_calculated)": false}, "notes_on_the_results": {"notes": ["Band gap by G₀W₀: 4.79 eV, indirect, from a point near k = (0, 0.31, 0) to the zone-boundary point k = (0.5, 0, 0.5). The least direct gap is 5.01 eV, at a point near k = (0.43, 0, 0.22). Here k is in the reciprocal axes of the conventional cell.", "On r²SCAN's bands, all moved by one shift, the equation binds the lowest singlet exciton by 0.54 eV below the least direct gap, with an electronic permittivity of 4.23 in the random-phase approximation, after numerical corrections to the 0.51 and 0.50 eV that meshes of 63 and 108 k-points give. On G₀W₀'s own levels, by a run on a coarse mesh, that becomes 0.52 eV.", "The lowest singlet is dark, with an oscillator strength under 0.0001 per nm³. It sets the optical gap all the same, since it can still absorb a little, by itself or with a phonon. The first bright line lies about 108 meV above it.", "Optical gap: 4.27 eV, with a numerical error of about 0.08 eV. That is an estimate of the indirect exciton's energy. Only the direct exciton is calculated, which lies at 4.49 eV, and the indirect one is taken to be bound as strongly. A compact exciton gains less from an indirect gap, so the real edge may lie somewhat higher. Light makes an indirect exciton only with a phonon, so absorption begins weakly.", "Spin–orbit coupling narrows r²SCAN's gap by 0.06 eV, which isn't included."], "on_the_method": {"caveats": ["Optical gap: 4.27 eV, with a numerical error of about 0.08 eV. That is an estimate of the indirect exciton's energy."], "uncertainty_of_the_calculation": {"optical gap": "0.08 eV"}}}, "run_times": {"this_calculation": ["G₀W₀@r²SCAN quasiparticle energies with their ground state, 4 runs (12 atoms): from 63 s (2 k-points, 770 bands, 100 eV screening cutoff) to 9.5 min (2 k-points, 1,585 bands, 165 eV screening cutoff) on 4 vCPUs, summing to 17 min.", "G₀W₀@r²SCAN quasiparticle energies with their ground state, 2 runs (12 atoms): 7.0 min (20 k-points, 770 bands, 100 eV screening cutoff) and 14 min (2 k-points, 3,064 bands, 260 eV screening cutoff) on 16 vCPUs (Intel Xeon).", "r²SCAN+rVV10 single point with band energies (12 atoms, 36 k-points, bands at 8 k-points): 15 s on 4 vCPUs (AMD EPYC).", "r²SCAN single point, 2 runs (12 atoms): 7 s (36 k-points) and 16 s (126 k-points) on 4 vCPUs.", "r²SCAN single point with band energies, 2 runs (12 atoms): 5 s (36 k-points, bands at 69 k-points) and 6 s (126 k-points, bands at 53 k-points) on 16 vCPUs (AMD EPYC).", "r²SCAN single point with band energies, 7 runs (12 atoms): from 7 s (36 k-points, bands at 10 k-points) to 19 s (126 k-points, bands at 15 k-points) on 4 vCPUs (AMD EPYC), summing to 77 s.", "r²SCAN DFPT permittivity and Born charges with their ground state (12 atoms, 40 k-points, 160-point k-mesh for the field's response in a reduced basis, 360-point k-mesh for the sum of the electric susceptibility): 2.2 min on 16 vCPUs (Intel Xeon).", "BSE@r²SCAN singlet and triplet excitons with their ground state and RPA screening, 5 runs (12 atoms): from 24 s (20 k-points, 14 valence and 12 conduction bands, 252 empty bands in the screening, 50 eV screening cutoff) to 5.2 min (20 k-points, 28 valence and 47 conduction bands, 824 empty bands in the screening, 110 eV screening cutoff) on 16 vCPUs (AMD EPYC), summing to 10 min.", "BSE@G₀W₀@r²SCAN singlet exciton with its quasiparticle energies and ground state (12 atoms, 63 k-points, 14 valence and 12 conduction bands, 714 empty bands in the screening, 100 eV screening cutoff): 37 min on 16 vCPUs (Intel Xeon).", "r²SCAN+SOC single point with band energies (12 atoms, 36 k-points, with a search for the band edges over many further k-points): 2.6 min on 16 vCPUs (AMD EPYC).", "Together these used 21 vCPU-hours."]}}